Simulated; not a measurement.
{"formula": "Na2CeSbTe4", "space_group": "P2/m", "property": "relaxed structure and formation energy", "method": {"name": "r²SCAN+rVV10", "program": "dft"}, "notes": ["A learned potential took the relaxation's first steps, and DFT finished it. No distortion of lower symmetry was looked for, except any that an order of spins or orbitals brings, so the crystal may be unstable against one.", "The hull is built from a list of measured and predicted phases of these elements, in the same method. Most of those were relaxed by a learned potential and then loosely by DFT, which in a few left the potential's cell as it was.", "A label such as Na1 counts that element's sites, in the structure's order.", "The formation energy is relative to bcc Na, fcc Ce, rhombohedral Sb and trigonal Te.", "Our list of phases has no other structure of this formula, so none was compared.", "r²SCAN leaves the 4f electron of trivalent Ce at the Fermi level, which can make an insulator a metal. A partly filled 4f shell has several states in r²SCAN, and a calculation can end in one that is up to 0.1 eV per atom above the lowest.", "Beside the open 4f shell of trivalent Ce, Eu or Yb, the gap in r²SCAN+rVV10 usually opens at the 4f levels, and was 4 to 8 times too narrow in our tests on five oxides.", "r²SCAN+rVV10 can choose the wrong magnetic order, or give one to a crystal that really has none.", "The moment on Ce is the spin alone, without the orbital moment, which opposes the spin and is usually larger."], "caution": "Some of these results are doubtful; see the notes after them.", "values": {"formation_energy_eV_per_atom": -1.036, "energy_above_hull_meV_per_atom": 14, "cohesive_energy_eV_per_atom": 3.46, "band_gap_eV": 0.54, "gap_is_direct": false, "least_direct_gap_eV": 0.6, "density_g_per_cm3": 5.25, "volume_Å3_per_atom": 32.37, "magnetic_order": "ferromagnetic", "kind_of_order_is_decided_in_this_method": false, "net_moment_μB_per_formula_unit": 1.0, "dimensions_of_bonding": 3, "is_polar": false, "nearest_neighbours_Å": {"Sb–Te": 3.09, "Ce–Te": 3.18, "Na–Te": 3.19}, "neighbours": {"Na1": "6 Te (4 at 3.28 and 2 at 3.29 Å) [NaTe₆ octahedron, angles 86 to 94°]", "Na2": "6 Te (4 at 3.19 and 2 at 3.20 Å) [NaTe₆ octahedron, angles 87 to 93°]", "Ce": "6 Te (4 at 3.18 and 2 at 3.19 Å) [CeTe₆ octahedron, angles 87 to 93°]", "Sb": "6 Te (2 at 3.09 and 4 at 3.10 Å) [SbTe₆ octahedron]", "Te1": "1 Sb at 3.09 Å, 2 Ce at 3.18 Å and 3 Na (2 at 3.19 and 1 at 3.29 Å)", "Te2": "2 Sb at 3.10 Å, 1 Ce at 3.19 Å and 3 Na (1 at 3.20 and 2 at 3.28 Å)"}, "lowest_mixture_of_other_formulas": [{"formula": "NaCeTe2", "space_group": "Fd-3m", "share_of_atoms": 0.5, "formation_energy_eV_per_atom": -1.569, "structure_is_by_analogy": true}, {"formula": "NaSbTe2", "space_group": "R-3m", "share_of_atoms": 0.5, "formation_energy_eV_per_atom": -0.532, "structure_is_from": "the Materials Project"}], "energy_above_that_mixture_meV_per_atom": 14}, "structure": {"cell": {"a": 7.827, "b": 4.463, "c": 7.84, "beta": 109}, "sites": [["Na", "1a", 0, 0, 0], ["Na", "1e", 0.5, 0.5, 0], ["Ce", "1f", 0, 0.5, 0.5], ["Sb", "1g", 0.5, 0, 0.5], ["Te", "2m", 0.2569, 0, 0.7413], ["Te", "2n", 0.2633, 0.5, 0.264]], "relaxed_in": "r²SCAN+rVV10", "before_relaxation": {"source": "a calculated one from the Alexandria database", "space_group": "P2/m", "cell": {"a": 7.852, "b": 4.531, "c": 7.941, "beta": 109.21}, "sites": [["Na", "1a", 0, 0, 0], ["Na", "1e", 0.5, 0.5, 0], ["Ce", "1f", 0, 0.5, 0.5], ["Sb", "1g", 0.5, 0, 0.5], ["Te", "2m", 0.2526, 0, 0.7361], ["Te", "2n", 0.2629, 0.5, 0.2673]]}}, "notes_on_the_results": {"notes": ["Through its 6 Te, Na1 shares edges with 6 Na, 4 Ce and 2 Sb, and corners with 6 Sb. Through its 6 Te, Na2 shares edges with 6 Na, 2 Ce and 4 Sb, and corners with 6 Ce. Through its 6 Te, Ce shares edges with 6 Na, 2 Ce and 4 Sb, and corners with 6 Na. Through its 6 Te, Sb shares edges with 6 Na, 4 Ce and 2 Sb, and corners with 6 Na.", "The magnetic order is undecided, since the states that were compared may fill their orbitals differently.", "The band gap is indirect, from the zone-boundary point k = (0, 0.5, 0) to the zone-boundary point k = (0, 0, 0.5). Both edges of the gap belong to the majority spin. The least direct gap within one spin lies at the zone-boundary point k = (0, 0, 0.5). The calculation leaves out spin–orbit coupling, which may narrow or close its gap. In our tests on 257 tellurides, it took 0.2 eV off the gap in the median, and up to 0.6. Here k is in the reciprocal axes of the conventional cell.", "Its bands and formation energy have no values with spin–orbit coupling, since the further runs for that didn't find the crystal's gap again, even without the coupling. In r²SCAN+rVV10 their gaps are 0.46 eV with it and 0.12 eV without it, on their own k-mesh."], "on_the_method": {"known_error": "On compounds with a large volume per atom in our tests, it missed measured formation enthalpies by 0.06 eV per atom and volumes by 1.7% on average. Its competing phases and elements may have used any of our builds. Put on one zero, their energies agreed within 0.13 meV per atom in nine of ten, but about one magnetic run in fifty ended in another state."}}, "run_times": {"relaxation_and_ground_state": ["The learned potential PET-MAD, first guess at the structure, which DFT may not use (8 atoms): 16 s on 4 vCPUs (AMD EPYC).", "r²SCAN+rVV10 single point, 6 runs (8 atoms, spin-polarised): from 58 s (54 k-points, light settings) to 2.1 min (36 k-points) on 4 vCPUs (Intel Xeon), summing to 7.7 min.", "r²SCAN+rVV10 single point, 12 runs (spin-polarised): from 47 s (16 atoms, 24 k-points, light settings) to 7.0 min (16 atoms, 72 k-points) on 16 vCPUs, summing to 30 min.", "r²SCAN+rVV10 relaxation, 4 runs (spin-polarised): from 2.1 min (8 atoms, 144 k-points, 2 steps) to 9.6 min (16 atoms, 48 k-points, 4 steps) on 16 vCPUs (Intel Xeon), summing to 23 min.", "r²SCAN+rVV10 single point (8 atoms, 54 k-points, light settings): 13 s on 4 vCPUs (Intel Xeon).", "r²SCAN+rVV10 single point with band energies, 4 runs (8 atoms, spin-polarised): from 49 s (54 k-points, bands at 17 k-points) to 1.7 min (144 k-points, bands at 163 k-points) on 16 vCPUs (Intel Xeon), summing to 5.4 min.", "r²SCAN+rVV10+SOC single point with band energies (8 atoms, 54 k-points, bands at 17 k-points): 3.3 min on 16 vCPUs (Intel Xeon).", "Together these used 17 vCPU-hours."]}}